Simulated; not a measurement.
{"formula": "URuB4", "space_group": "Cmmm", "property": "orbital make-up of the electronic states", "method": {"name": "r²SCAN, with Löwdin's projections of the states", "program": "our DFT code", "known_error": "In our tests on 61 crystals, our DFT code and VASP agreed within 0.05 eV on a centre and 1 point on a share nine times in ten, but another choice of orbitals often changes a share by 10 to 60% of itself, and typically moves a centre by 0.1 eV, or by 0.3 for an early metal's d and 0.7 for a metal's p."}, "notes": ["Our DFT code projects the states on free atoms' orbitals, made orthogonal by Löwdin's method, and our own script averages over energy, so counts and shares are approximate.", "A shell's centre is the mean energy of the middle 80% of its filled states, over all its element's atoms, and its marks are the means around their 10% and 90% points. Its count includes its share of the bonds, so a formally empty shell has one too.", "Energies are from the Fermi level, and states are counted down to −12 eV, or −17 for U 6d and B 2p. A shell may have gaps between its marks, so its centre is a mean and needn't be a level. Weight in a distant band can pull a mark far out, and the centre too.", "In reality the 5f states of U are much changed by spin–orbit coupling and by correlation, which are left out, so their figures are only a rough guide.", "Densities of states are of both spins, and are converged to about 5%, except beside narrow peaks and in dips. Those at the Fermi level are averaged over about 0.1 eV, so beside a steep edge they take in its tail.", "The rest of the states lies in shells that aren't named, such as most elements' outer s, or in no orbital, as between the atoms. Most metals' empty p shells aren't projected on, so their neighbours' counts and shares take in part of that weight.", "The d shell of U is wide enough to take in part of the neighbours' states, so its weight in the filled states and at the Fermi level can be too high.", "The remaining notes are on the crystal's structure and ground state.", "A partly filled 5f shell has several states in r²SCAN, and a calculation can end in one that is up to 0.1 eV per atom above the lowest, with another gap and another ranking of the magnetic orders. In our tests, r²SCAN's volumes for metals with moments on uranium ran from 4% too small to 7% too large.", "DFT can miss strong correlation in the 5f bands of uranium, so the real states at the Fermi level may be quite different.", "r²SCAN can give a metal moments that are too large, or that the real one lacks, and can choose the wrong order."], "caution": "The crystal's structure or ground state is in some doubt; see the notes after the results.", "values": {"filled_shells": {"U 6d": {"electrons_per_atom": 2.6, "centre_eV": -4.65, "lower_mark_eV": -10.4, "upper_mark_eV": -1.1}, "U 5f": {"electrons_per_atom": 2.8, "centre_eV": -1.05, "lower_mark_eV": -4.0, "upper_mark_eV": -0.1}, "Ru 4d": {"electrons_per_atom": 6.9, "centre_eV": -3.54, "lower_mark_eV": -7.1, "upper_mark_eV": -1.2}, "B 2p": {"electrons_per_atom": 2.3, "centre_eV": -4.82, "lower_mark_eV": -9.6, "upper_mark_eV": -1.9}}, "states_at_the_fermi_level_per_eV_per_atom": 0.51, "mean_states_per_eV_per_atom_in_ranges_from_the_fermi_level": {"−1.5 to 0 eV": 0.43, "−0.3 to 0 eV": 0.56, "0 to 0.3 eV": 0.57, "0 to 1.5 eV": 0.75}, "shares_at_the_fermi_level_percent": {"U 5f": 61, "Ru 4d": 20, "B 2p": 11, "U 6d": 6, "the rest": 2}, "states_at_the_fermi_level_per_eV_per_atom_of_its_element": {"U 6d": 0.19, "U 5f": 1.86, "Ru 4d": 0.6, "B 2p": 0.085}}, "structure": {"cell": {"a": 7.338, "b": 9.428, "c": 3.54}, "sites": [["U", "4i", 0, 0.2004, 0], ["Ru", "4g", 0.3125, 0, 0], ["B", "4h", 0.1223, 0, 0.5], ["B", "4j", 0, 0.4081, 0.5], ["B", "8q", 0.2234, 0.3416, 0.5]], "relaxed_in": "r²SCAN", "starting_structure": "a calculated one from the Materials Project"}, "ground_state": {"method": "r²SCAN", "program": "our DFT code", "energy_above_hull_meV_per_atom": 0, "magnetic_order": "antiferromagnetic"}, "notes_on_the_results": {"notes": ["Within 1.5 eV of the Fermi level the density of states, per eV and atom and averaged over about 0.1 eV, is highest (1.09) at the upper end of that range. Within 1.5 eV of the Fermi level it is lowest (0.22) at −1.05 eV.", "The remaining notes are on the crystal's structure and ground state.", "The ground state's moments on uranium are the spins alone, without the orbital moments that spin–orbit coupling brings. The real moments on uranium, and their order, may be quite different, and in many such metals they vanish."]}, "run_times": {"this_property": ["Our DFT code, r²SCAN single point with density of states (24 atoms, 180 k-points, 1,368-point k-mesh for the density of states, spin-polarised): 1.8 min on 16 vCPUs (AMD EPYC)."]}}